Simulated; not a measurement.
{"formula": "LaCrAs2", "space_group": "R-3m", "property": "plasma frequency and Fermi velocity", "method": {"name": "r²SCAN", "program": "The DFT code and BoltzTraP2 26.3.1", "known_error": "In our tests on 28 metals, its plasma frequencies missed the measured ones by 13% in the median and were mostly too high, most of all in the magnets Fe and FeSn, at 1.7 and 2.6 times the measured."}, "notes": ["BoltzTraP2 interpolated the bands from 338 irreducible k-points. The sums over the Fermi surface are at 300 K, without spin–orbit coupling. The plasma frequency is Drude's, unscreened. All electrons are taken to have one mean free path λ, which isn't calculated. Correlations that make electrons heavier are left out.", "These are the figures of the magnetic order that is given, and can change much with that order.", "The remaining notes are on the crystal's structure and ground state.", "r²SCAN puts the magnetic metals Cr, Fe and Co too low in energy beside many of their compounds, so one that has been made can seem unstable, most of all where that element is among its competing phases.", "r²SCAN can give a metal moments that are too large, or that the real one lacks, and can choose the wrong order."], "caution": "Some of these results are doubtful; see the notes after them.", "structure": {"cell": {"a": 4.074, "c": 18.558}, "sites": [["La", "3a", 0, 0, 0], ["Cr", "3b", 0, 0, 0.5], ["As", "6c", 0, 0, 0.232]], "relaxed_in": "r²SCAN", "starting_structure": "a calculated one from the Alexandria database"}, "values": {"plasma_frequency_eV": 0.83, "rms_fermi_velocity_1e5_m_per_s": 3.34, "resistivity_times_mean_free_path_1e-16_ohm_m2": 267}, "ground_state": {"method": "r²SCAN", "program": "dft", "energy_above_hull_meV_per_atom": 89, "magnetic_order": "antiferromagnetic"}, "notes_on_the_results": {"notes": ["On their own k-mesh, these sums have 0.052 states per eV and atom at the Fermi level.", "The resistivity times λ is 281 × 10⁻¹⁶ Ω m² in the ab plane and 242 along c, with a harmonic mean of 267.", "In this method it has few carriers, whose number rests on a slight overlap of the bands, so these figures are only rough."]}, "run_times": {"this_property": ["r²SCAN single point with band energies, 5 runs (8 atoms, 1,352 k-points, spin-polarised): from 27 s (bands at 49 k-points) to 69 s (bands at 320 k-points) on 16 vCPUs (Intel Xeon), summing to 4.3 min.", "BoltzTraP2, band interpolation and Boltzmann transport, 3 runs (8 atoms, 8 bands): from 3 s (49 irreducible k-points) to 5 s (338 irreducible k-points) on 4 vCPUs (AMD EPYC), summing to 12 s.", "Together these used 70 vCPU-minutes."]}}